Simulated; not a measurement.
{"formula": "TlZnPO4", "space_group": "P2_1", "property": "dielectric response", "method": {"name": "r²SCAN perturbation theory, at 0 K", "program": "dft", "known_error": "In our tests against measurements, in r²SCAN, electronic permittivities of main-group and closed-shell compounds were typically 4% too high (65 crystals), and static ones under 20 were 4% off (85, mostly measured at room temperature)."}, "notes": ["The indices and the reflectance, at normal incidence, hold well below the gap and above the vibrations, and the polarisability is by Clausius and Mossotti's relation. A single permittivity is a mean over directions, and the single index and the reflectance follow from the mean electronic permittivity. The principal indices are listed lowest first, and the birefringence is their spread.", "Tensors have x along a and y in the plane of a and b, and a Born tensor is that of the atom at its site's listed position, with a row for each direction of the field. An element's sites are numbered in the structure's order.", "The listed frequencies are harmonic, at Γ and transverse, with each degenerate set given once. Stability away from Γ wasn't calculated.", "The static permittivity is for a cell that keeps its shape, so it leaves out any part from a piezoelectric strain.", "The values leave out spin–orbit coupling.", "The remaining notes are on the crystal's structure and ground state.", "The gap in r²SCAN is typically 20 to 30% too narrow, by our tests.", "With spin–orbit coupling a gap in r²SCAN is usually too narrow, so it needn't be nearer the real one than the gap without."], "structure": {"cell": {"a": 8.756, "b": 5.48, "c": 8.774, "beta": 90.91}, "sites": [["Tl", "2a", 0.0022, 0, 0.1888], ["Tl", "2a", 0.4953, 0.5201, 0.6809], ["Zn", "2a", 0.1731, 0.0118, 0.5975], ["Zn", "2a", 0.3286, 0.4863, 0.0742], ["P", "2a", 0.1912, 0.5118, 0.4005], ["P", "2a", 0.3072, 0.9891, 0.9316], ["O", "2a", 0.0321, 0.492, 0.3234], ["O", "2a", 0.2012, 0.3554, 0.5464], ["O", "2a", 0.2191, 0.7803, 0.0105], ["O", "2a", 0.2199, 0.23, 0.9583], ["O", "2a", 0.2264, 0.7809, 0.44], ["O", "2a", 0.3128, 0.4193, 0.2887], ["O", "2a", 0.3206, 0.9357, 0.7601], ["O", "2a", 0.467, 0.0111, 0.0063]], "relaxed_in": "r²SCAN", "starting_structure": "a calculated one from the Materials Project"}, "values": {"static_permittivity": 12.6, "electronic_permittivity": 3.28, "ionic_permittivity": 9.35, "refractive_index": 1.81, "principal_refractive_indices": [1.81, 1.81, 1.811], "birefringence": 0.001, "reflectance_below_the_gap": 0.083, "electronic_polarisability_Å3_per_formula_unit": 10.8, "static_permittivity_tensor": [[13.0, 0, 0.4], [0, 14.9, 0], [0.4, 0, 10.0]], "electronic_permittivity_tensor": [[3.28, 0, 0], [0, 3.28, 0], [0, 0, 3.28]], "born_charges_e": [{"site": "Tl1", "mean": 1.79, "tensor": [[1.82, 0.02, -0.05], [0.02, 1.89, 0.03], [-0.07, 0.04, 1.67]]}, {"site": "Tl2", "mean": 1.76, "tensor": [[1.92, 0.01, 0.15], [-0.01, 1.74, 0.21], [0.09, 0.24, 1.63]]}, {"site": "Zn1", "mean": 2.24, "tensor": [[2.18, -0.03, -0.06], [-0.05, 2.33, 0.1], [0.08, -0.03, 2.21]]}, {"site": "Zn2", "mean": 2.19, "tensor": [[2.14, 0, -0.17], [0.04, 2.27, 0], [-0.03, -0.05, 2.16]]}, {"site": "P1", "mean": 3.57, "tensor": [[3.52, -0.03, 0.12], [0.02, 3.55, 0.02], [-0.04, 0.03, 3.65]]}, {"site": "P2", "mean": 3.55, "tensor": [[3.53, 0.13, 0.03], [0.13, 3.6, 0.13], [0.05, 0.06, 3.53]]}, {"site": "O1", "mean": -1.87, "tensor": [[-2.56, -0.09, -0.4], [-0.04, -1.68, -0.11], [-0.34, -0.09, -1.37]]}, {"site": "O2", "mean": -1.88, "tensor": [[-1.48, -0.12, 0], [-0.12, -1.94, 0.65], [0, 0.64, -2.23]]}, {"site": "O3", "mean": -1.89, "tensor": [[-1.82, -0.23, 0.29], [-0.24, -2.28, 0.28], [0.3, 0.28, -1.57]]}, {"site": "O4", "mean": -1.91, "tensor": [[-1.78, 0.53, -0.01], [0.44, -2.53, -0.16], [-0.04, -0.14, -1.43]]}, {"site": "O5", "mean": -1.92, "tensor": [[-1.51, -0.15, 0], [-0.28, -2.69, -0.39], [-0.06, -0.35, -1.56]]}, {"site": "O6", "mean": -1.89, "tensor": [[-1.93, 0.52, 0.67], [0.49, -1.59, -0.23], [0.69, -0.22, -2.14]]}, {"site": "O7", "mean": -1.86, "tensor": [[-1.41, 0.22, -0.11], [0.19, -1.5, -0.32], [-0.13, -0.28, -2.69]]}, {"site": "O8", "mean": -1.88, "tensor": [[-2.61, -0.06, -0.45], [-0.05, -1.18, -0.12], [-0.49, -0.06, -1.86]]}], "infrared_active_frequencies_cm-1": [31, 33, 36, 40, 42, 44, 47, 49, 53, 59, 60, 62, 65, 66, 68, 86, 94, 94, 100, 106, 109, 115, 122, 130, 133, 133, 144, 157, 180, 186, 216, 225, 232, 249, 253, 254, 259, 271, 273, 295, 307, 308, 317, 330, 348, 404, 414, 420, 434, 447, 459, 464, 477, 523, 532, 555, 565, 570, 571, 584, 593, 598, 602, 614, 628, 953, 955, 970, 972, 986, 986, 1001, 1005, 1013, 1014, 1021, 1025, 1043, 1055, 1071, 1094], "permittivity_that_each_adds": [0.29, 0.09, 0.03, 0.24, 0.1, 0.0, 0.09, 0.13, 0.14, 1.33, 1.84, 0.22, 0.24, 0.04, 0.95, 0.08, 0.01, 0.03, 0.22, 0.1, 0.06, 0.43, 0.08, 0.04, 0.0, 0.05, 0.03, 0.32, 0.2, 0.0, 0.05, 0.07, 0.26, 0.03, 0.07, 0.13, 0.19, 0.02, 0.15, 0.02, 0.09, 0.1, 0.01, 0.01, 0.02, 0.0, 0.01, 0.01, 0.0, 0.02, 0.0, 0.01, 0.01, 0.02, 0.01, 0.02, 0.03, 0.01, 0.0, 0.01, 0.06, 0.0, 0.01, 0.05, 0.0, 0.0, 0.0, 0.0, 0.0, 0.08, 0.01, 0.11, 0.07, 0.01, 0.04, 0.0, 0.12, 0.0, 0.01, 0.0, 0.01], "other_optical_frequencies_cm-1": [], "highest_polar_longitudinal_frequency_cm-1": 1117}, "ground_state": {"method": "r²SCAN", "program": "dft", "energy_above_hull_meV_per_atom": 0, "magnetic_order": "none"}, "notes_on_the_results": {"notes": ["Of the 9.35 that the ions add to the mean permittivity, 1.84 comes from the vibration at 60 cm⁻¹ (kinetic energy 40% Tl, 27% O, 23% Zn and 10% P), 1.33 from that at 59 cm⁻¹ (40% Tl, 28% O and 23% Zn) and 0.95 from that at 68 cm⁻¹ (46% Tl, 24% Zn and 22% O). The lowest vibration that adds 0.1 or more is at 31 cm⁻¹ (93% Tl), and adds 0.29. The polar vibrations' mean frequency, weighted by what each adds and taken over inverse squares, is 66 cm⁻¹.", "The lowest optical vibration's kinetic energy is 93% Tl, and the highest one's 60% O and 39% P."]}, "run_times": {"this_property": ["r²SCAN DFPT Γ-point phonons, permittivity and Born charges with their ground state (28 atoms, 24 k-points, further k-points of its own for the field's response): 2.2 min on 16 vCPUs (Intel Xeon)."]}}